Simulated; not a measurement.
{"formula": "NaBa3TaO6", "space_group": "R-3c", "property": "point defect", "of": {"defect": "N on O's site"}, "method": {"name": "HSE06 supercell at one k-point, with the atoms held where r²SCAN left them after a search in PBEsol, and corrected for its size", "program": "VASP 6.6.1, with our DFT code for the band gap and the permittivities, and pydefect 0.10.1 for the correction"}, "notes": ["Charges from +3 to −1 were calculated, in a supercell of 66 atoms whose images lie 10.3 Å apart. There, at one mean-value k-point, away from Γ, VASP relaxed 18 defect structures with PBEsol, and then, with r²SCAN, the best at each charge that the defect held. A relaxation stops, often at its first step in the second functional, once it is predicted to gain under 4 meV more in the first or 8 meV in the second, and that gain is counted. One that runs out of steps may have up to 50 meV left. The size correction (after Kumagai and Oba) uses a static permittivity of 15 to 22 by axis.", "Only the nearest neighbours are listed, so longer bonds may be left out.", "The remaining notes are on the crystal's structure and ground state.", "In a wide-gap oxide of Ti, V, Nb, Ta, Mo or W, the gap in r²SCAN is typically 0 to 15% below the measured edge of absorption, by our tests."], "caution": "Some of these results are doubtful; see the notes after them.", "structure": {"cell": {"a": 10.296, "c": 11.936}, "sites": [["Na", "6a", 0, 0, 0.25], ["Ba", "18e", 0.3513, 0, 0.25], ["Ta", "6b", 0, 0, 0], ["O", "36f", 0.0202, 0.1683, 0.4021]], "relaxed_in": "r²SCAN", "starting_structure": "a calculated one from the Materials Project"}, "values": {"host_band_gap_eV": 4.92, "stable_charges": [3, 2, 0, -1], "transition_levels": [{"charges": "+3/+2", "above_valence_band_eV": 0.59, "below_conduction_band_eV": 4.33}, {"charges": "+2/0", "above_valence_band_eV": 1.64, "below_conduction_band_eV": 3.28}, {"charges": "0/-1", "above_valence_band_eV": 2.15, "below_conduction_band_eV": 2.77}]}, "ground_state": {"method": "r²SCAN", "program": "our DFT code", "energy_above_hull_meV_per_atom": 0, "magnetic_order": "none"}, "notes_on_the_results": {"notes": ["VASP then ran HSE06 on five of the defect's structures and on the perfect cell, with the atoms held. Those are the states that were stable in r²SCAN or might become so, and the hybrid hasn't tested any other charge. The valence-band top is the perfect cell's highest level, moved by r²SCAN's step from its k-point to the true top, and the gap of 4.9 eV is HSE06's by our DFT code. These values leave out spin–orbit coupling, which hardly changes the ground state's gap.", "As the Fermi level rises through the gap, the defect's charge goes from +3 to +2, then 0, then −1. (+3/+2) lies 0.59 eV above the valence-band top and 4.33 eV below the conduction-band bottom. (+2/0) lies 1.64 eV above the valence-band top and 3.28 eV below the conduction-band bottom. It takes more than one electron at once (negative U), and there the charge +1 lies 0.11 eV higher. (0/−1) lies 2.15 eV above the valence-band top and 2.77 eV below the conduction-band bottom.", "Counting from the valence-band top, the study from r²SCAN's energies, in the same gap, has (+3/+2) at 0.43 eV; (+2/+1) at 1.54 eV; (+1/0) at 1.55 eV; (0/−1) at 2.16 eV.", "At a charge of −1, it has 1 Ta at 1.91 Å, 1 Na at 2.48 Å and 3 Ba at 2.70 to 2.79 Å, where O had 1 Ta at 2.01 Å, 1 Na at 2.45 Å and 3 Ba at 2.70 to 2.80 Å. At a charge of 0, with one unpaired electron and 73% of the atoms' spin on one N, it has 1 Ta at 2.09 Å, 1 Na at 2.47 Å and 4 Ba at 2.74 to 2.99 Å, where O had 1 Ta at 2.01 Å, 1 Na at 2.45 Å and 4 Ba at 2.70 to 3.00 Å. At a charge of +2, with one unpaired electron and 65% of the atoms' spin on one N, it has 1 O at 1.40 Å, 1 Ta at 2.13 Å and 1 Na at 2.26 Å, where O had 1 Ta at 2.01 Å, 1 Na at 2.45 Å and 3 Ba at 2.70 to 2.80 Å (of which 3 Ba are now 3.04 to 3.77 Å away), and lies 1.0 Å off the site. At a charge of +3, it has 2 O at 1.48 Å, 1 Ta at 2.07 Å, 1 Na at 2.19 Å and 1 Ba at 2.73 Å, where O had 1 Ta at 2.01 Å, 1 Na at 2.45 Å and 3 Ba at 2.70 to 2.80 Å (of which 2 Ba are now 3.20 to 3.78 Å away), and lies 1.1 Å off the site, and one O atom has moved 1.6 Å towards the defect's site.", "In r²SCAN another spin lay about as low at a charge of +1. The hybrid wasn't run with that spin, so such a charge may be more stable than it seems here.", "In the study in r²SCAN, the last hole at a charge of +3 is bound hardly more deeply, if at all, than one that traps itself in the perfect crystal, which gains 0.68 eV with its self-interaction avoided. So it may belong or pass to the host, and that charge may not be stable. In such a compound of Ta, HSE06's gap may be too wide as well as too narrow, and the levels' depths err with it."], "on_the_method": {"known_error": "Only two deep acceptors' levels were checked, which were 0.06 and 0.13 eV deeper than measured."}}, "run_times": {"this_property": ["Our DFT code, r²SCAN single point (22 atoms, 32 k-points): 14 s on 4 vCPUs (Intel Xeon).", "Our DFT code, HSE06 single point with band energies (22 atoms, 3×3×3 k-mesh, bands at 1 k-point): 92 s on 16 vCPUs (Intel Xeon).", "Our DFT code, r²SCAN single point with band energies (22 atoms, 54 k-points, bands at 4 k-points): 16 s on 4 vCPUs (Intel Xeon).", "Our DFT code, r²SCAN DFPT Γ-point phonons, permittivity and Born charges with their ground state (22 atoms, 32 k-points, further k-points of its own for the field's response): 48 s on 16 vCPUs (AMD EPYC).", "pydefect, finite-size charge corrections, 25 runs: 1 to 3 s each on 4 vCPUs, summing to 64 s.", "Its runs, timed or not, include those on the perfect crystal, and the semilocal search for the defect's structures."]}}